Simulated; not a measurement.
{"formula": "Ba2CuHgO4", "space_group": "P4/mmm", "property": "orbital make-up of the electronic states", "method": {"name": "r²SCAN+U (U = 3 eV on Cu), with Löwdin's projections of the states", "program": "our DFT code", "known_error": "In our tests on eleven compounds of Cr to Ni, VASP's U, which acts on other orbitals than our DFT code's, gave the d states 1 to 9 points more of the valence edge, in one made the lowest empty state another band's, and moved the d states' centre up by up to 0.4 eV and the anion's p down by up to 0.6 in the five where those were compared, while another choice of orbitals often changes a share by 10 to 60% of itself."}, "notes": ["Our DFT code projects the states on free atoms' orbitals, made orthogonal by Löwdin's method, and our own script averages over energy, so counts and shares are approximate.", "A shell's centre is the mean energy of the middle 80% of its filled states, over all its element's atoms, and its marks are the means around their 10% and 90% points. Its count includes its share of the bonds, so a formally empty shell has one too.", "What a shell has below the lowest energy that is counted, as in the 2s bands of N, O and F, is left out, so its count can be short.", "Energies are from the valence-band top, and states are counted down to −12 eV, or −17 for Ba 5p and Hg 5d. A shell may have gaps between its marks, so its centre is a mean and needn't be a level. Weight in a distant band can pull a mark far out, and the centre too.", "The U lowers the filled states of the shell that it acts on and raises the empty ones, so these figures depend on its size.", "The shares of the highest filled and the lowest empty state are means over any states that are degenerate with them. Those within 0.3 eV can differ, since a flatter band nearby can outweigh that state.", "The rest of the states lies in shells that aren't named, such as most elements' outer s, or in no orbital, as between the atoms. Most metals' empty p shells aren't projected on, so their neighbours' counts and shares take in part of that weight.", "The empty d shell of Ba is projected on for the shares, and not for the counts.", "The d shell of Ba is wide enough to take in part of the neighbours' states, so its weight in the filled states can be too high.", "These states are calculated without spin–orbit coupling, which would split Ba 5p and Hg 5d.", "The remaining notes are on the crystal's structure and ground state.", "In our tests on ten oxides and oxychlorides of divalent Cu, the gap in r²SCAN with a U missed measured ones by 0.4 eV on average, and was from 1.0 too narrow to 0.4 too wide.", "r²SCAN+U can choose the wrong magnetic order, or give one to a crystal that really has none."], "caution": "The crystal's structure or ground state is in some doubt; see the notes after the results.", "structure": {"cell": {"a": 3.9, "c": 9.603}, "sites": [["Ba", "2g", 0, 0, 0.1956], ["Cu", "1c", 0.5, 0.5, 0], ["Hg", "1d", 0.5, 0.5, 0.5], ["O", "2f", 0, 0.5, 0], ["O", "2h", 0.5, 0.5, 0.2944]], "relaxed_in": "r²SCAN+U (U = 3 eV on Cu)", "starting_structure": "a calculated one from the Materials Project"}, "values": {"filled_shells": {"Ba 5p": {"electrons_per_atom": 5.9, "centre_eV": -11.53, "lower_mark_eV": -12.0, "upper_mark_eV": -10.6}, "Cu 3d": {"electrons_per_atom": 9.2, "centre_eV": -3.86, "lower_mark_eV": -5.4, "upper_mark_eV": -1.6}, "Hg 5d": {"electrons_per_atom": 9.6, "centre_eV": -7.65, "lower_mark_eV": -8.0, "upper_mark_eV": -6.6}, "O 2p": {"electrons_per_atom": 5.2, "centre_eV": -2.55, "lower_mark_eV": -5.6, "upper_mark_eV": -1.1}}, "shares_within_0.3_eV_of_the_valence_band_top_percent": {"O 2p": 76, "Cu 3d": 19, "the rest": 4}, "shares_within_0.3_eV_of_the_conduction_band_bottom_percent": {"Cu 3d": 23, "Ba 5d": 22, "O 2p": 16, "the rest": 38}, "shares_of_the_highest_filled_state_percent": {"O 2p": 78, "Cu 3d": 18, "the rest": 3}, "shares_of_the_lowest_empty_state_percent": {"Cu 3d": 68, "O 2p": 13, "Ba 5d": 1, "the rest": 18}}, "ground_state": {"method": "r²SCAN+U", "program": "our DFT code", "energy_above_hull_meV_per_atom": 0, "magnetic_order": "antiferromagnetic"}, "notes_on_the_results": {"notes": ["The highest energy at which Ba 5p holds most of the states is −11.12 eV, and the next band begins 2.95 eV above that.", "The remaining notes are on the crystal's structure and ground state.", "The electrons with a U may settle in several states, and this is the lowest that a search found in this cell."]}, "run_times": {"this_property": ["Our DFT code, r²SCAN+U single point with density of states, 2 runs (16 atoms, 5×5×5 k-mesh, 11×11×11 k-mesh for the density of states, spin-polarised): 38 to 58 s each on 16 vCPUs (AMD EPYC).", "Of these, the runs added for the analysis of the shells (methods run: r²SCAN+U) used 15 vCPU-minutes.", "Of these, the runs added for the analysis of the band edges (methods run: r²SCAN+U) used 10 vCPU-minutes.", "A calculation may also rest on runs that weren't added for it."]}}